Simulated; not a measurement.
{"material": "amorphous La₂Hf₂O₇", "defect": "W in place of Hf", "method": "These results are calculated by density functional theory, in the hybrid HSE06 unless a key names another functional. The film is modelled by 6 periodic cells, with no surface, which were chosen from 8 for a low energy and a wide gap. First the learned potential PET-MAD-S 1.6 quenched them from the melt at about 80 K/ps, with springs to keep hot anions from pairing. r²SCAN then aged each by keeping whichever of over 100 local disturbances lowered it, and r²SCAN+rVV10 relaxed it to zero stress. Plain r²SCAN then relaxed its atoms once more. Each site is a random Hf atom of a cell. The film only relaxes about the defect, and isn't melted or annealed with it, so an impurity that was there during growth may be bonded otherwise. Our plane-wave PAW DFT code relaxed each charge at fixed volume and spin, first in r²SCAN (500 eV) from distorted starts and from the neighbouring charges' structures, and then in HSE06 (450 eV) from the best of those, at Γ. Spin–orbit coupling and zero-point motion are left out. Charged cells have Kumagai and Oba's correction, and vertical levels that of Gake et al., both in our own code, with the film's dielectric constants from perturbation theory in r²SCAN, at Γ in one to three of its cells.", "known_error": "In our tests, mostly on vacancies, H and main-group guests in oxides and nitrides, a site's thermodynamic level in HSE06 moved by 0.05 eV in VASP at the same structures (root mean square), by 0.2 in a cell four times as large, and by 0.2 with 60% more starts, which moved a mean of six sites by 0.1. Most hardly moved, and a few by 1 eV or more. Those starts moved HSE06's vertical levels by 0.4 eV, and formation energies in both HSE06 and r²SCAN by 0.2, apart from two sites in Si₃N₄. Where we compared them, HSE06's gaps of such cells lay from about 1.5 eV under measured ones (SiO₂ and AlN) to about 1 over (Nb₂O₅), so whether a level near an edge is in a real film's gap isn't settled.", "check_against_measurements": "In HSE06, eleven vertical levels in amorphous oxides were 0.9 eV from measured absorption, photoemission and detrapping energies (root mean square), which misses our bar of 0.6, though an absorption also has the attraction that these leave out. The error in a change was 1.2 eV, against 2.1 for predicting none. HSE06's thermodynamic levels in two silicate glasses failed against redox potentials in melts: under 80% of pairs were in order, and changes were worse than predicting none. A melt compensates each charge and these cells don't, and the errors follow the defect's charge, by about 1 eV for each unit.", "definitions": "A level is the Fermi level at which two relaxed charges are equal in energy, whatever barrier lies between them. A vertical level keeps the atoms of its first charge, and has no attraction between electron and hole. Each method's edges are its own highest filled and lowest empty levels of the same cell with nothing added. They can be tail states, and they and the film's own traps can lie on the miscoordinated atoms that a fast quench leaves. U is the level at which a charge gains an electron less that at which it loses one. It is given only at sites where every carrier is on or beside the defect, and the spin on the W changes in both steps with no bond between anions made or broken, so its mean needn't be the difference of the mean levels. A carrier counts as spread if under about half of it lies in a sphere of 15 atoms' volume. So small a cell can't hold a shallow, hydrogen-like state. A state with no unpaired electron is spin-restricted. Each method has its own state of each charge, which is the lowest that it found, except that one with a spread carrier has to be 0.7 eV lower to count, and one with a carrier trapped elsewhere 0.5 eV. Charges that weren't tried can be lower, as the film itself can trap further carriers. A bond is any contact within 0.45 Å of the covalent radii's sum that no third atom bridges at over 80°. Formation energies have the Fermi level at the method's own valence edge, and exchange atoms with bcc W and hcp Hf. They leave out what the glass itself gained, where undoing the defect shows a gain. If the W held all the change, its formal valence would be the charge plus 4. An atom's spin or share is that in its Voronoi cell.", "charges_tried": ["+2", "+1", "0", "−1"], "site": "3 of 6", "place_angstrom": [4.72, 1.98, 1.8], "bonds_of_the_Hf_that_was_there_in_r2scan": "O at 2.00, O at 2.06, O at 2.08, O at 2.09, O at 2.12, O at 2.24 Å", "the_host_cells_atoms_by_number_of_bonds_in_r2scan": {"Hf": {"5": 3, "6": 16, "7": 1}, "La": {"5": 1, "6": 3, "7": 7, "8": 8, "9": 1}, "O": {"3": 20, "4": 47, "5": 3}}, "structure_before_relaxing_made_from_the_r2scan_host": {"lattice_angstrom": [[11.878, 0.213, 0.035], [0.215, 11.761, 0.107], [0.031, 0.102, 11.601]], "positions_angstrom": {"Hf1": [8.32, 0.22, 1.72], "Hf2": [8.9, 5.42, 9.93], "Hf3": [9.6, 3.2, 1.26], "Hf4": [8.86, 8.99, 3.37], "Hf5": [3.09, 10.81, 6.84], "Hf6": [11.25, 7.83, 5.2], "Hf7": [8.63, 0.11, 5.78], "Hf8": [8.34, 3.37, 7.38], "Hf9": [8.2, 1.29, 10.08], "Hf10": [3.01, 11.13, 1.53], "Hf11": [10.87, 5.51, 7.36], "Hf12": [6.69, 7.65, 9.82], "Hf13": [6.96, 2.97, 3.93], "Hf14": [0.87, 2.73, 1.65], "Hf15": [2.46, 3.64, 7.59], "Hf16": [12.36, 8.85, 8.2], "Hf17": [5.81, 8.55, 2.03], "Hf18": [3.46, 4.99, 1.31], "Hf19": [4.3, 4.86, 4.51], "La20": [11.92, 11.23, 11.11], "La21": [5.7, 1.19, 7.35], "La22": [5.98, 11.13, 4.28], "La23": [7.05, 5.65, 1.49], "La24": [11.6, 6.52, 1.8], "La25": [3.09, 8.28, 11.35], "La26": [5.18, 4.05, 9.68], "La27": [0.02, 12.08, 7.2], "La28": [9.1, 9.24, 11.42], "La29": [11.3, 2.83, 9.51], "La30": [7.27, 6.34, 5.54], "La31": [2.79, 1.07, 9.82], "La32": [2.66, 8.25, 4.17], "La33": [1.42, 5.57, 10.1], "La34": [-1.32, 3.19, 4.52], "La35": [8.71, 8.99, 7.62], "La36": [4.11, 7.35, 7.68], "La37": [5.72, 10.82, 10.55], "La38": [2.62, 1.7, 4.64], "La39": [11.44, -0.19, 3.33], "O40": [7.03, 1.4, 5.2], "O41": [1.76, 3.27, 9.64], "O42": [10.84, 7.6, 7.4], "O43": [2.39, 10.52, -0.37], "O44": [8.33, 1.93, 0.34], "O45": [7.36, 10.03, 2.22], "O46": [9.73, 1.57, 2.54], "O47": [10.02, 0.65, 9.77], "O48": [0.94, 5.0, 7.61], "O49": [10.21, 10.87, 1.39], "O50": [0.65, 0.71, 9.46], "O51": [1.02, 7.27, 0.22], "O52": [3.57, 5.73, 11.05], "O53": [6.6, 7.38, 7.77], "O54": [8.24, 3.83, 5.38], "O55": [6.61, 1.35, 2.47], "O56": [8.28, 1.33, 7.6], "O57": [9.63, 7.95, 1.83], "O58": [4.84, 8.41, 9.79], "O59": [9.13, 5.0, 0.32], "O60": [3.68, 9.11, 6.22], "O61": [1.93, 9.9, 2.62], "O62": [4.82, 9.22, 3.61], "O63": [3.64, 5.18, 8.39], "O64": [3.09, 3.83, 5.69], "O65": [1.45, 10.37, 8.0], "O66": [6.83, 5.65, 10.36], "O67": [10.8, 9.4, 4.0], "O68": [7.43, 9.58, 9.54], "O69": [8.7, 3.3, 9.53], "O70": [5.19, 3.88, 1.0], "O71": [4.59, 9.8, 0.91], "O72": [10.36, 1.11, 5.24], "O73": [10.9, 5.29, 9.55], "O74": [10.77, 5.75, 5.37], "O75": [11.31, 2.68, 0.22], "O76": [8.23, 3.85, 2.61], "O77": [10.13, 10.65, 6.89], "O78": [1.21, 0.68, 1.27], "O79": [7.32, 10.61, 6.35], "O80": [3.87, 0.41, 2.86], "O81": [4.89, 2.86, 3.86], "O82": [4.78, 6.4, 5.62], "O83": [0.61, 7.05, 3.71], "O84": [8.97, 8.03, 5.23], "O85": [11.13, 9.45, 9.7], "O86": [3.12, 5.68, 3.22], "O87": [3.99, 2.48, 8.36], "O88": [1.44, 4.62, 0.89], "O89": [6.41, 3.6, 7.66], "O90": [7.94, 11.42, 11.49], "O91": [1.64, 11.42, 5.45], "O92": [8.78, 5.41, 7.77], "O93": [8.81, 7.41, 9.81], "O94": [6.26, 4.95, 3.9], "O95": [1.96, 7.69, 9.03], "O96": [2.93, 2.95, 2.04], "O97": [4.73, 6.87, 1.54], "O98": [4.23, 11.32, 8.5], "O99": [11.12, 4.16, 2.37], "O100": [0.59, 2.06, 3.55], "O101": [10.52, 3.43, 7.15], "O102": [0.98, 8.34, 6.09], "O103": [6.22, 1.19, 9.64], "O104": [4.39, 12.73, 11.95], "O105": [6.98, 8.09, 11.87], "O106": [1.58, 1.91, 6.97], "O107": [7.24, 7.52, 3.21], "O108": [8.74, 11.14, 3.92], "O109": [4.19, 0.26, 5.72], "W110": [4.72, 1.98, 1.8]}}, "gap_in_hse06_ev": 5.34, "gap_in_r2scan_ev": 4.25, "levels": [{"charges": "+2/+1", "above_valence_edge_in_hse06_ev": 2.92, "below_conduction_edge_in_hse06_ev": 2.42, "above_valence_edge_in_r2scan_ev": 2.32}, {"charges": "+1/0", "above_valence_edge_in_hse06_ev": 3.9, "below_conduction_edge_in_hse06_ev": 1.45, "above_valence_edge_in_r2scan_ev": 3.15}, {"charges": "0/−1", "above_valence_edge_in_hse06_ev": 4.03, "below_conduction_edge_in_hse06_ev": 1.31, "above_valence_edge_in_r2scan_ev": 3.3}], "vertical_levels": [{"from_charge": "+2", "to_charge": "+1", "above_valence_edge_in_hse06_ev": 4.27, "below_conduction_edge_in_hse06_ev": 1.07}, {"from_charge": "+1", "to_charge": "+2", "above_valence_edge_in_hse06_ev": 1.64, "below_conduction_edge_in_hse06_ev": 3.7}, {"from_charge": "+1", "to_charge": "0", "above_valence_edge_in_hse06_ev": 4.97, "below_conduction_edge_in_hse06_ev": 0.37}, {"from_charge": "0", "to_charge": "+1", "above_valence_edge_in_hse06_ev": 2.73, "below_conduction_edge_in_hse06_ev": 2.61}, {"from_charge": "−1", "to_charge": "0", "above_valence_edge_in_hse06_ev": 2.85, "below_conduction_edge_in_hse06_ev": 2.49}], "u_by_charge_in_hse06_ev": {"+1": 0.98, "0": 0.14}, "states_in_hse06": [{"charge": "+2", "unpaired_electrons": 0, "lowest_of_the_charges_tried_at_fermi_levels": "below 2.92 eV", "formation_energy_in_r2scan_ev": 0.59, "correction_included_in_hse06_ev": 0.12, "bonds_of_the_added_W": "O at 1.79, O at 1.88, O at 1.91, O at 1.97, O at 1.97, O at 2.07 Å", "unpaired_electrons_tried_in_either_method": [0], "starts": {"HSE06": 1, "r²SCAN": 8}, "largest_force_ev_per_angstrom": 0.014, "relaxed_positions_of_atoms_that_moved_over_0.15_angstrom": {"Hf3": [9.56, 3.26, 1.4], "Hf10": [3.03, 11.02, 1.67], "Hf13": [7.2, 2.98, 3.85], "Hf17": [5.7, 8.8, 1.83], "Hf18": [3.16, 5.39, 1.37], "La20": [11.9, 11.4, 11.17], "La21": [5.63, 1.36, 7.25], "La23": [6.99, 5.88, 1.52], "La25": [3.12, 8.4, 11.16], "La30": [7.33, 6.15, 5.77], "La31": [2.82, 1.15, 9.99], "La32": [2.48, 8.26, 4.07], "La33": [1.6, 5.47, 10.03], "La34": [-1.03, 3.11, 4.74], "La35": [8.64, 8.98, 7.45], "La37": [5.85, 10.79, 10.24], "La39": [11.26, -0.32, 3.49], "O40": [6.98, 1.31, 5.05], "O43": [2.19, 10.38, -0.13], "O45": [7.26, 10.24, 2.25], "O46": [9.1, 1.87, 2.88], "O49": [10.22, 11.14, 1.43], "O51": [1.78, 6.91, 0.88], "O52": [3.72, 5.4, 11.06], "O54": [8.44, 3.67, 5.37], "O55": [6.4, 1.56, 2.21], "O59": [9.32, 5.04, 0.35], "O60": [3.67, 9.06, 6.07], "O61": [1.65, 10.17, 2.75], "O62": [4.36, 9.69, 3.11], "O64": [3.24, 3.78, 5.67], "O68": [7.51, 9.53, 9.4], "O70": [5.14, 4.18, 1.59], "O71": [4.62, 10.12, 0.58], "O75": [11.24, 2.4, 0.39], "O76": [8.07, 4.13, 2.41], "O78": [1.78, 0.94, 0.83], "O79": [7.32, 10.54, 6.15], "O80": [3.89, 0.73, 2.61], "O82": [4.93, 6.23, 5.74], "O83": [0.47, 6.94, 3.65], "O84": [8.9, 7.9, 5.15], "O85": [11.28, 9.44, 9.89], "O86": [3.25, 5.94, 3.37], "O88": [1.32, 4.48, 0.79], "O91": [1.67, 11.49, 5.62], "O94": [6.41, 4.91, 4.06], "O96": [2.94, 3.17, 2.3], "O97": [4.59, 7.18, 1.35], "O100": [0.56, 1.76, 3.37], "O101": [10.52, 3.44, 7.32], "O104": [4.71, 13.85, 11.87], "O105": [6.91, 8.32, 11.78], "O106": [1.18, 2.29, 6.55], "O107": [6.99, 7.76, 3.09], "W110": [4.7, 2.38, 1.9]}}, {"charge": "+1", "unpaired_electrons": 1, "carriers": "on or beside the defect", "lowest_of_the_charges_tried_at_fermi_levels": "above 2.92 eV and below 3.90 eV", "formation_energy_in_r2scan_ev": 2.91, "correction_included_in_hse06_ev": -0.02, "bonds_of_the_added_W": "O at 1.78, O at 1.97, O at 1.98, O at 2.06, O at 2.08, O at 2.13 Å", "atoms_with_most_spin": [{"atom": "W110", "spin": 0.74}], "unpaired_electrons_tried_in_either_method": [1], "starts": {"HSE06": 1, "r²SCAN": 10}, "largest_force_ev_per_angstrom": 0.007, "relaxed_positions_of_atoms_that_moved_over_0.15_angstrom": {"Hf10": [3.06, 11.06, 1.69], "Hf13": [7.15, 2.96, 3.89], "Hf15": [2.4, 3.69, 7.45], "Hf17": [5.68, 8.8, 1.84], "Hf18": [3.18, 5.49, 1.39], "Hf19": [4.41, 4.86, 4.34], "La20": [11.89, 11.37, 11.14], "La21": [5.65, 1.35, 7.26], "La22": [5.96, 11.33, 4.18], "La23": [7.01, 5.82, 1.61], "La25": [3.08, 8.47, 11.13], "La30": [7.31, 6.12, 5.81], "La31": [2.84, 1.2, 10.02], "La32": [2.44, 8.33, 4.08], "La33": [1.63, 5.49, 10.05], "La34": [-1.0, 3.11, 4.75], "La35": [8.63, 8.96, 7.49], "La37": [5.84, 10.78, 10.23], "La39": [11.16, -0.24, 3.41], "O43": [2.21, 10.47, -0.14], "O45": [7.28, 10.19, 2.2], "O46": [9.38, 1.7, 2.77], "O47": [10.07, 0.74, 9.66], "O48": [0.99, 5.14, 7.62], "O49": [10.18, 11.02, 1.39], "O50": [0.79, 0.76, 9.39], "O51": [1.7, 6.97, 0.76], "O52": [3.75, 5.41, 11.07], "O54": [8.49, 3.65, 5.37], "O55": [6.51, 1.45, 2.39], "O59": [9.33, 5.03, 0.38], "O61": [1.62, 10.25, 2.73], "O62": [4.35, 9.72, 3.11], "O64": [3.22, 3.87, 5.61], "O67": [10.66, 9.34, 4.03], "O70": [5.01, 4.47, 1.92], "O71": [4.64, 10.16, 0.58], "O75": [11.31, 2.4, 0.39], "O76": [8.08, 3.98, 2.42], "O78": [1.94, 1.05, 0.83], "O80": [3.97, 0.71, 2.64], "O81": [5.03, 2.8, 3.97], "O82": [4.93, 6.23, 5.68], "O83": [0.41, 7.01, 3.62], "O84": [8.87, 7.9, 5.17], "O85": [11.28, 9.43, 9.89], "O86": [3.15, 6.08, 3.39], "O87": [3.87, 2.47, 8.26], "O88": [1.36, 4.51, 0.81], "O91": [1.72, 11.51, 5.66], "O94": [6.46, 4.89, 4.1], "O96": [2.92, 3.22, 2.44], "O97": [4.47, 7.27, 1.31], "O100": [0.59, 1.75, 3.38], "O101": [10.55, 3.45, 7.33], "O104": [4.89, 14.18, 11.89], "O105": [6.89, 8.26, 11.81], "O106": [1.18, 2.32, 6.53], "O107": [6.95, 7.74, 3.1], "W110": [4.67, 2.44, 1.97]}}, {"charge": "0", "unpaired_electrons": 0, "carriers": "on or beside the defect", "lowest_of_the_charges_tried_at_fermi_levels": "above 3.90 eV and below 4.03 eV", "formation_energy_in_r2scan_ev": 6.06, "bonds_of_the_added_W": "O at 1.79, O at 2.04, O at 2.04, O at 2.09, O at 2.13, O at 2.21 Å", "other_minima": [{"uncorrected_energy_over_this_in_hse06_ev": 0.06, "unpaired_electrons": 2}], "unpaired_electrons_tried_in_either_method": [0, 2], "starts": {"HSE06": 2, "r²SCAN": 13}, "largest_force_ev_per_angstrom": 0.013, "relaxed_positions_of_atoms_that_moved_over_0.15_angstrom": {"Hf10": [3.12, 11.12, 1.69], "Hf14": [1.04, 2.71, 1.63], "Hf15": [2.43, 3.7, 7.45], "Hf17": [5.68, 8.79, 1.84], "Hf18": [3.13, 5.56, 1.4], "Hf19": [4.36, 4.9, 4.29], "La21": [5.65, 1.36, 7.27], "La22": [5.95, 11.35, 4.16], "La23": [7.03, 5.71, 1.7], "La24": [11.5, 6.42, 1.73], "La25": [3.06, 8.51, 11.12], "La30": [7.29, 6.1, 5.79], "La31": [2.84, 1.21, 10.02], "La32": [2.42, 8.38, 4.06], "La33": [1.63, 5.53, 10.04], "La34": [-1.15, 3.14, 4.64], "La36": [4.15, 7.29, 7.54], "La37": [5.84, 10.78, 10.21], "La39": [11.18, -0.22, 3.4], "O43": [2.26, 10.55, -0.18], "O46": [9.54, 1.61, 2.68], "O50": [0.79, 0.76, 9.39], "O51": [1.61, 7.03, 0.7], "O52": [3.74, 5.5, 11.08], "O54": [8.42, 3.68, 5.4], "O59": [9.3, 4.99, 0.38], "O61": [1.64, 10.3, 2.69], "O62": [4.38, 9.75, 3.12], "O64": [3.15, 3.94, 5.59], "O67": [10.65, 9.36, 4.03], "O70": [4.91, 4.65, 2.02], "O71": [4.68, 10.19, 0.59], "O75": [11.36, 2.42, 0.36], "O76": [8.3, 3.98, 2.6], "O78": [2.0, 1.1, 0.82], "O80": [4.01, 0.74, 2.65], "O81": [4.98, 2.81, 4.05], "O82": [4.93, 6.23, 5.66], "O83": [0.39, 7.03, 3.6], "O84": [8.86, 7.9, 5.17], "O85": [11.28, 9.44, 9.88], "O86": [3.09, 6.17, 3.41], "O91": [1.7, 11.49, 5.6], "O94": [6.44, 4.91, 4.04], "O96": [2.92, 3.3, 2.47], "O97": [4.34, 7.38, 1.32], "O100": [0.6, 1.78, 3.37], "O104": [5.02, 14.35, 11.92], "O105": [6.87, 8.22, 11.82], "O106": [1.29, 2.24, 6.64], "O107": [6.93, 7.71, 3.11], "W110": [4.75, 2.53, 2.0]}}, {"charge": "−1", "unpaired_electrons": 3, "carriers": "on or beside the defect", "lowest_of_the_charges_tried_at_fermi_levels": "above 4.03 eV", "formation_energy_in_r2scan_ev": 9.36, "correction_included_in_hse06_ev": 0.14, "bonds_of_the_added_W": "O at 2.04, O at 2.08, O at 2.13, O at 2.15, O at 2.18, O at 2.20 Å", "atoms_with_most_spin": [{"atom": "W110", "spin": 2.18}, {"atom": "O55", "spin": 0.12, "from_the_added_atom_angstrom": 2.2, "bonds": "Hf at 2.11, Hf at 2.18, W at 2.18, La at 2.59 Å"}, {"atom": "O104", "spin": 0.12, "from_the_added_atom_angstrom": 2.1, "bonds": "W at 2.13, Hf at 2.19, La at 2.38, La at 2.68 Å"}, {"atom": "O70", "spin": 0.12, "from_the_added_atom_angstrom": 2.2, "bonds": "Hf at 2.06, W at 2.20, La at 2.48, La at 2.84 Å"}], "other_minima": [{"uncorrected_energy_over_this_in_hse06_ev": 0.57, "unpaired_electrons": 1}], "unpaired_electrons_tried_in_either_method": [1, 3], "starts": {"HSE06": 2, "r²SCAN": 14}, "largest_force_ev_per_angstrom": 0.043, "relaxed_positions_of_atoms_that_moved_over_0.15_angstrom": {"O96": [2.9, 2.93, 1.86]}}]}